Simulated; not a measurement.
{"formula": "Pd2AuZn4", "space_group": "I4/mmm", "property": "plasma frequency and Fermi velocity", "method": {"name": "r²SCAN", "program": "The DFT code and BoltzTraP2 26.3.1", "known_error": "In our tests on 28 metals, its plasma frequencies missed the measured ones by 13% in the median and were mostly too high, most of all in the magnets Fe and FeSn, at 1.7 and 2.6 times the measured."}, "notes": ["BoltzTraP2 interpolated the bands from 3114 irreducible k-points. The sums over the Fermi surface are at 300 K, without spin–orbit coupling. The plasma frequency is Drude's, unscreened. All electrons are taken to have one mean free path λ, which isn't calculated. Correlations that make electrons heavier are left out."], "values": {"plasma_frequency_eV": 6.0, "rms_fermi_velocity_1e5_m_per_s": 8.83, "resistivity_times_mean_free_path_1e-16_ohm_m2": 12.9, "lowest_plasma_frequency_eV": 4.75, "highest_plasma_frequency_eV": 6.53, "resistivity_times_mean_free_path_along_best_axis_1e-16_ohm_m2": 11.2, "resistivity_times_mean_free_path_along_worst_axis_1e-16_ohm_m2": 18.7}, "structure": {"cell": {"a": 6.117, "c": 5.914}, "sites": [["Pd", "4c", 0, 0.5, 0], ["Au", "2a", 0, 0, 0], ["Zn", "8f", 0.25, 0.25, 0.25]], "relaxed_in": "r²SCAN", "starting_structure": "a calculated one from the Alexandria database"}, "ground_state": {"method": "r²SCAN", "program": "dft", "energy_above_hull_meV_per_atom": 59, "magnetic_order": "none"}, "notes_on_the_results": {"notes": ["The plasma frequency is 6.53 eV in the ab plane and 4.75 along c, with a root mean square of 6.00. On their own k-mesh, these sums have 0.28 states per eV and atom at the Fermi level.", "The resistivity times λ is 11.2 × 10⁻¹⁶ Ω m² in the ab plane and 18.7 along c, with a harmonic mean of 12.9."]}, "run_times": {"this_property": ["r²SCAN single point with band energies, 2 runs (7 atoms, 8×8×8 k-mesh): 18 s (bands at 75 k-points) and 18 s (bands at 180 k-points) on 4 vCPUs.", "r²SCAN single point with band energies, 8 runs (7 atoms, 8×8×8 k-mesh): from 9 s (bands at 453 k-points) to 21 s (bands at 320 k-points) on 16 vCPUs, summing to 1.7 min.", "BoltzTraP2, band interpolation and Boltzmann transport, 5 runs (7 atoms, 4 bands): from 10 s (453 irreducible k-points) to 93 s (3,114 irreducible k-points) on 4 vCPUs (AMD EPYC), summing to 2.4 min.", "Together these used 39 vCPU-minutes."]}}